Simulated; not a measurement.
{"formula": "Sr4Te3Se", "space_group": "P2/c", "property": "relaxed structure and formation energy", "method": {"name": "r²SCAN+rVV10", "program": "dft", "known_error": "On compounds with a large volume per atom in our tests, it missed measured formation enthalpies by 0.06 eV per atom and volumes by 1.7% on average. Its competing phases and elements may have used one too. Put on one zero, their energies agreed within 0.13 meV per atom in nine of ten, but about one magnetic run in fifty ended in another state."}, "notes": ["A learned potential took the relaxation's first steps, and DFT finished it. No distortion of lower symmetry was looked for, except any that an order of spins or orbitals brings, so the crystal may be unstable against one.", "The values with spin–orbit coupling rest on a further run, with no atom moved. All the others leave it out.", "The hull is built from a list of measured and predicted phases of these elements, in the same method. Most of those were relaxed by a learned potential and then loosely by DFT, which in a few left the potential's cell as it was.", "A label such as Sr1 counts that element's sites, in the structure's order.", "The formation energy is relative to fcc Sr (ferromagnetic in r²SCAN+rVV10, unlike the real metal; the moments lower that metal by about 8 meV per Sr atom), trigonal Te and trigonal Se.", "Our list of phases has no other structure of this formula, so none was compared.", "The gap in r²SCAN+rVV10 is typically 20 to 30% too narrow, by our tests.", "With spin–orbit coupling a gap in r²SCAN+rVV10 is usually too narrow, so it needn't be nearer the real one than the gap without."], "values": {"formation_energy_eV_per_atom": -2.112, "energy_above_hull_meV_per_atom": 16, "cohesive_energy_eV_per_atom": 4.36, "band_gap_eV": 2.12, "gap_is_direct": true, "least_direct_gap_eV": 2.12, "density_g_per_cm3": 4.77, "volume_Å3_per_atom": 35.35, "magnetic_order": "none", "formation_energy_with_spin_orbit_eV_per_atom": -2.105, "band_gap_with_spin_orbit_eV": 1.88, "least_direct_gap_with_spin_orbit_eV": 1.88, "dimensions_of_bonding": 3, "is_polar": false, "nearest_neighbours_Å": {"Sr–Se": 3.19, "Sr–Te": 3.26}, "neighbours": {"Sr1": "1 Se at 3.21 Å and 5 Te at 3.26 to 3.37 Å [SrSeTe₅ octahedron]", "Sr2": "2 Se at 3.19 and 3.20 Å and 4 Te at 3.27 to 3.38 Å [SrSe₂Te₄ octahedron]", "Te1": "6 Sr (2 at 3.26, 2 at 3.35 and 2 at 3.37 Å)", "Te2": "6 Sr (2 at 3.27, 2 at 3.28 and 2 at 3.38 Å)", "Te3": "6 Sr (2 at 3.29, 2 at 3.30 and 2 at 3.31 Å)", "Se": "6 Sr (2 at 3.19, 2 at 3.20 and 2 at 3.21 Å)"}, "lowest_mixture_of_other_formulas": [{"formula": "SrTe", "space_group": "Fm-3m", "share_of_atoms": 0.75, "formation_energy_eV_per_atom": -2.04, "structure_is_from": "the Materials Project"}, {"formula": "SrSe", "space_group": "Fm-3m", "share_of_atoms": 0.25, "formation_energy_eV_per_atom": -2.388, "structure_is_from": "the Materials Project"}], "energy_above_that_mixture_meV_per_atom": 16}, "structure": {"cell": {"a": 8.043, "b": 9.288, "c": 8.033, "beta": 109.49}, "sites": [["Sr", "4g", 0.2538, 0.132, 0.0073], ["Sr", "4g", 0.2621, 0.3814, 0.4977], ["Te", "2e", 0, 0.1258, 0.25], ["Te", "2e", 0, 0.624, 0.25], ["Te", "2f", 0.5, 0.8739, 0.25], ["Se", "2f", 0.5, 0.3772, 0.25]], "relaxed_in": "r²SCAN+rVV10", "before_relaxation": {"source": "a calculated one from the Alexandria database", "space_group": "P2/c", "cell": {"a": 8.109, "b": 9.366, "c": 8.097, "beta": 109.49}, "sites": [["Sr", "4g", 0.2536, 0.1319, 0.0074], ["Sr", "4g", 0.262, 0.3814, 0.4976], ["Te", "2e", 0, 0.1259, 0.25], ["Te", "2e", 0, 0.6241, 0.25], ["Te", "2f", 0.5, 0.8737, 0.25], ["Se", "2f", 0.5, 0.3773, 0.25]]}}, "notes_on_the_results": {"notes": ["Through its 5 Te and 1 Se, Sr1 shares edges with 12 Sr, and corners with 6 Sr (Sr–Se/Te–Sr 178°). Through its 4 Te and 2 Se, Sr2 shares edges with 12 Sr, and corners with 6 Sr (Sr–Se/Te–Sr 178 to 179°).", "The relaxed crystal is itself among the listed phases, one from Alexandria.", "No moments survive from a start with parallel spins.", "The band gap is direct, at Γ."]}, "run_times": {"relaxation_and_ground_state": ["The learned potential PET-MAD, first guess at the structure, which DFT may not use (16 atoms): 12 s on 4 vCPUs (AMD EPYC).", "r²SCAN+rVV10 single point, 2 runs (16 atoms, 16 k-points): 19 s and 28 s (spin-polarised) on 4 vCPUs (AMD EPYC).", "r²SCAN+rVV10 relaxation, 2 runs (16 atoms): 14 s (72 k-points, 2 steps) and 16 s (16 k-points, 5 steps) on 16 vCPUs (AMD EPYC).", "r²SCAN+rVV10 single point with band energies, 2 runs (16 atoms, 16 k-points): 19 s (bands at 35 k-points) and 26 s (bands at 95 k-points) on 16 vCPUs (AMD EPYC).", "r²SCAN+rVV10+SOC single point with band energies, 2 runs (16 atoms, 16 k-points): 26 s (bands at 12 k-points) and 31 s (with a search for the band edges over many further k-points) on 16 vCPUs (AMD EPYC).", "Together these used 39 vCPU-minutes."]}}